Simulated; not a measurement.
{"formula": "HoPtGa", "space_group": "Pnma", "property": "optical response and colour of a metal", "method": {"name": "r²SCAN", "program": "our DFT code", "known_error": "In our tests on 21 metals, its reflectance near 633 nm missed the measured one by 4 percentage points in the median, but by 19 to 28 in copper, TiN and AuAl₂, and in an earlier test by 38 in VN."}, "notes": ["The spectrum is that of independent particles, without local fields or spin–orbit coupling. The free electrons' damping isn't calculated, but taken as 0.1 eV. The transitions between bands are smeared by 0.1 eV, and their lifetimes, which would smooth peaks and dips, are left out.", "A reflectance is a flat surface's at normal incidence, and the colour is that of its mirror reflection in daylight. They and ε are means over polarisations. The film is free-standing and has that mean ε, and the sunlight is AM1.5G. The sphere is far smaller than the wavelength, and a value for a range is a mean over photon energy.", "The 4f electrons of Ho are held in the core, so every transition from or to them is missing.", "The lowest plasmon is taken as the first energy at which ε₁ rises through zero with an ε₂ under 2, or under 5 if that zero is sharp. The strongest peak of energy loss can lie far higher. Over 8 eV ε₁ often grazes zero, so the plasmon can be many eV wide, and another zero could have counted. Its energy hasn't been tested against measurement.", "The remaining notes are on the crystal's structure and ground state.", "Ho is calculated as trivalent, with its 4f electrons held in the core, so their moment and levels are left out. Its PAW file is pslibrary's, regenerated with an added f projector that was set by agreement with VASP.", "The ground state's values with spin–orbit coupling are our DFT code's without it, plus the changes that VASP finds in r²SCAN, since our DFT code can't add it with our PAW files that hold 4f electrons in the core."], "caution": "The crystal's structure or ground state is in some doubt; see the notes after the results.", "values": {"unscreened_plasma_energy_of_free_electrons_eV": 4.27, "least_unscreened_plasma_energy_over_polarisations_eV": 3.47, "polarisation_of_plasmon_and_onset": "along a", "lowest_plasmon_eV": 14.62, "interband_onset_eV": null, "reflectance_percent": {"450 nm": 40, "550 nm": 47, "633 nm": 52, "650 nm": 52}, "permittivity_at_633_nm": {"ε1": -2.1, "ε2": 13}, "interband_ε2": {"0.5 eV": 69, "0.75 eV": 56, "1 eV": 39, "1.25 eV": 23, "1.5 eV": 16, "2 eV": 12, "3 eV": 11, "5 eV": 7.6}, "plasmonic_quality_−ε1/ε2_at_633_nm": 0.16, "colour_CIELAB": {"L*": 74, "a*": 2, "b*": 8, "C*": 8}, "sunlight_absorbed_by_an_opaque_piece_percent": 41, "daylight_through_a_10_nm_film_percent": 36, "width_of_hyperbolic_range_eV": 0.0, "absorption_of_a_small_sphere_in_water_um2_per_um3": {"400 to 700 nm": 21, "700 to 1350 nm": 6.4}, "mean_interband_ε2_from_800_to_2500_nm": 39}, "structure": {"cell": {"a": 6.836, "b": 4.404, "c": 7.607}, "sites": [["Ho", "4c", 0.0133, 0.25, 0.2007], ["Pt", "4c", 0.2771, 0.25, 0.9044], ["Ga", "4c", 0.1759, 0.25, 0.577]], "relaxed_in": "r²SCAN", "starting_structure": "a calculated one from the Materials Project"}, "ground_state": {"method": "r²SCAN", "program": "our DFT code", "energy_above_hull_meV_per_atom": 0, "magnetic_order_without_4f_moments": "none"}, "notes_on_the_results": {"notes": ["The free electrons' plasma energy is 4.27 eV (4.8 along a, 4.5 along b and 3.5 along c). The plasmon is given for light polarised along a, where the crystal conducts best. That polarisation's ε₁ first rises through zero at 2.55 eV, but with an ε₂ of 9.7 that is too damped to count as a plasmon. The lowest zero that is sharp, or has little loss, is the plasmon at 14.62 eV.", "For light polarised along a, the ε₂ of the transitions between bands is already over 1 at 0.3 eV, the lowest energy that is looked at, so no onset is given. A clear window, in which it stays under 1 just above the plasmon, is looked for only where the plasmon lies under 5 eV.", "At 633 nm, by axis, ε is −4.7 + 12i along a, −5.5 + 12i along b and 4.0 + 14i along c. Depending on the polarisation, it reflects 55% along a, 57% along b and 44% along c, a contrast of 13 points.", "The absorption of a small sphere of it in water has no strong, clear peak between 0.5 and 5 eV, but rises to 59 μm² per μm³ by 5 eV. The sphere's plasmon needs ε₁ near −3.5 and a small ε₂.", "From 2.86 eV to 5.37 eV, ε₁ is negative for one polarisation and positive for another, and that is the widest of several such stretches. But to count as hyperbolic it has to be larger in size than ε₂ in both, and no such range is 0.05 eV wide. Within that stretch it comes nearest at 3.36 eV, where ε is 2.7 + 10i along a, 4.0 + 10i along b and −2.3 + 12i along c.", "The remaining notes are on the crystal's structure and ground state.", "Learned potentials relaxed some other structures of this formula and put them higher, and DFT didn't calculate them, so one may still be lower."]}, "run_times": {"this_property": ["Our DFT code, r²SCAN single point with independent-particle optics (12 atoms, 280 k-points, 107 empty bands): 68 min on 4 vCPUs (AMD EPYC)."]}}